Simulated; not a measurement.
{"formula": "Ta6Mo", "space_group": "C2/m", "property": "relaxed structure and formation energy", "method": {"name": "r²SCAN", "program": "dft", "known_error": "On alloys and other crystals with few anions or none in our tests, it missed measured formation enthalpies by 0.05 eV per atom and volumes by 1.5% on average. Its competing phases and elements may have used one too. Put on one zero, their energies agreed within 0.13 meV per atom in nine of ten, but about one magnetic run in fifty ended in another state."}, "notes": ["A learned potential took the relaxation's first steps, and DFT finished it. No distortion of lower symmetry was looked for, except any that an order of spins or orbitals brings, so the crystal may be unstable against one.", "The values with spin–orbit coupling rest on a further run, with no atom moved. All the others leave it out.", "The hull is built from a list of measured and predicted phases of these elements, in the same method. Most of those were relaxed by a learned potential and then loosely by DFT, which in a few left the potential's cell as it was.", "In our tests the cohesive energies of 22 transition metals missed by 0.4 eV per atom on average, and a compound carries its elements' errors in proportion.", "The states at the Fermi level are averaged over about 0.1 eV.", "A label such as Ta1 counts that element's sites, in the structure's order.", "The formation energy is relative to bcc Ta and bcc Mo.", "Our list of phases has no other structure of this formula, so none was compared."], "structure": {"cell": {"a": 10.389, "b": 3.258, "c": 7.384, "beta": 98.35}, "sites": [["Ta", "4i", 0.1429, 0, 0.4347], ["Ta", "4i", 0.2952, 0, 0.8605], ["Ta", "4i", 0.4283, 0, 0.2765], ["Mo", "2a", 0, 0, 0]], "relaxed_in": "r²SCAN", "before_relaxation": {"source": "a calculated one from the Alexandria database", "space_group": "C2/m", "cell": {"a": 10.443, "b": 3.272, "c": 7.395, "beta": 98.31}, "sites": [["Ta", "4i", 0.1426, 0, 0.4343], ["Ta", "4i", 0.2945, 0, 0.8603], ["Ta", "4i", 0.4283, 0, 0.2769], ["Mo", "2a", 0, 0, 0]]}}, "values": {"formation_energy_eV_per_atom": -0.067, "energy_above_hull_meV_per_atom": 8, "cohesive_energy_eV_per_atom": 7.69, "band_gap_eV": 0.0, "states_at_fermi_level_per_eV_per_atom": 1.04, "unenhanced_sommerfeld_coefficient_mJ_per_K2_per_mol_of_atoms": 2.45, "density_g_per_cm3": 15.87, "volume_Å3_per_atom": 17.66, "magnetic_order": "none", "formation_energy_with_spin_orbit_eV_per_atom": -0.07, "band_gap_with_spin_orbit_eV": 0.0, "states_at_fermi_level_with_spin_orbit_per_eV_per_atom": 1.06, "dimensions_of_bonding": 3, "is_polar": false, "nearest_neighbours_Å": {"Ta–Mo": 2.76, "Ta–Ta": 2.81}, "neighbours": {"Ta1": "13 Ta (8 at 2.81 to 2.87 and 5 at 3.25 to 3.34 Å) and 1 Mo at 3.34 Å", "Ta2": "3 Mo (2 at 2.76 and 1 at 3.37 Å) and 11 Ta at 2.87 to 3.31 Å", "Ta3": "2 Mo at 2.80 Å and 12 Ta at 2.86 to 3.42 Å", "Mo": "12 Ta (8 at 2.76 to 2.80 and 4 at 3.34 to 3.37 Å) and 2 Mo at 3.26 Å"}, "lowest_mixture_of_other_formulas": [{"formula": "Ta5Mo2", "space_group": "C2/m", "share_of_atoms": 0.5, "formation_energy_eV_per_atom": -0.141, "structure_is_from": "Alexandria"}, {"formula": "Ta", "space_group": "P-42_1m", "share_of_atoms": 0.5, "formation_energy_eV_per_atom": -0.01, "lies_below_the_elements_reference": true, "structure_is_from": "the Materials Project"}], "energy_above_that_mixture_meV_per_atom": 8}, "notes_on_the_results": {"notes": ["The relaxed crystal is itself among the listed phases, one from Alexandria.", "No lower state came from starting with parallel or opposed spins."]}, "run_times": {"relaxation_and_ground_state": ["The learned potential PET-MAD, first guess at the structure, which DFT may not use (7 atoms): 12 s on 4 vCPUs (AMD EPYC).", "r²SCAN single point, 19 runs (7 atoms): from 10 s (288 k-points, light settings) to 27 s (288 k-points, spin-polarised, light settings) on 4 vCPUs (AMD EPYC), summing to 5.9 min.", "r²SCAN single point (7 atoms, 750 k-points): 8 s on 16 vCPUs (AMD EPYC).", "r²SCAN relaxation, 2 runs (7 atoms): 11 s (750 k-points, 4 steps) and 13 s (400 k-points, 7 steps) on 16 vCPUs (AMD EPYC).", "r²SCAN single point with band energies (7 atoms, 384 k-points, bands at 482 k-points): 13 s on 16 vCPUs (AMD EPYC).", "r²SCAN single point with density of states (7 atoms, 144 k-points, 1,152-point k-mesh for the density of states): 6 s on 16 vCPUs (AMD EPYC).", "r²SCAN+SOC single point with density of states (7 atoms, 144 k-points, 1,152-point k-mesh for the density of states): 15 s on 16 vCPUs (AMD EPYC).", "Together these used 42 vCPU-minutes."]}}